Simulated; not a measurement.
{"formula": "Mg2AlTi3S8", "space_group": "R-3m", "property": "magnetic moments under pressure", "method": {"name": "r²SCAN, from cells of slightly less and more volume with the shape and atoms relaxed, at 0 K", "program": "dft", "known_error": "In our tests of r²SCAN on three strongly magnetic metals, the net moment's fall with pressure was within 12% of the measured one in two of them, but three times too small in YFe₂, and in 29 crystals whose d ln m/d ln V was 1 or more, another meta-GGA found no magnetic order in half, and typically differed by a factor of two in the rest."}, "notes": ["The remaining notes are on the crystal's structure and ground state.", "Without a U, r²SCAN can turn an insulating sulfide or selenide with moments into a metal, as r²SCAN did GaV₄S₈ in our tests, though most such metals had no gap in HSE06 either.", "r²SCAN can give a metal moments that are too large, or that the real one lacks, and can choose the wrong order."], "caution": "The crystal's structure or ground state is in some doubt; see the notes after the results.", "values": {"log_moment_slope_with_log_volume": 0.25, "hydrostatic_bulk_modulus_GPa": 80.9}, "structure": {"cell": {"a": 7.262, "c": 18.126}, "sites": [["Mg", "6c", 0, 0, 0.3749], ["Al", "3a", 0, 0, 0], ["Ti", "9d", 0.5, 0, 0.5], ["S", "6c", 0, 0, 0.241], ["S", "18h", 0.1513, 0.8487, 0.084]], "relaxed_in": "r²SCAN", "starting_structure": "a calculated one from the Alexandria database"}, "ground_state": {"method": "r²SCAN", "program": "dft", "energy_above_hull_meV_per_atom": 69, "magnetic_order": "ferromagnetic", "kind_of_order_is_decided_in_this_method": false}, "notes_on_the_results": {"notes": ["With 2% less and more volume (steps of 0.02 in ln V), and the shape and atoms relaxed, in the same magnetic order, the pressure changes by +1.68 and −1.56 GPa, which is a bulk modulus of 80.9 GPa. Each 1% of volume changes a by 0.36% and c by 0.29%.", "The integral of the spin density's size, which is 0.24 μB per atom, changes by −0.50% when squeezed and by +0.50% when stretched, so d ln m/d ln V is 0.25. The net moment doesn't change.", "The remaining notes are on the crystal's structure and ground state.", "The magnetic order is undecided, since an order that lay near or below parallel spins in rougher runs has no final run on this structure.", "A distortion to a lower symmetry strains the crystal by up to 0.5% and shifts atoms by up to 0.02 Å, which is averaged out in the structure that is given."]}, "run_times": {"this_property": ["r²SCAN relaxation in a fixed cell, 7 runs (28 atoms, 192 k-points, spin-polarised): from 2.6 min (2 steps) to 5.5 min (4 steps) on 16 vCPUs (Intel Xeon), summing to 29 min."]}}